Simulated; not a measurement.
{"formula": "LaMg2Ni2", "space_group": "I4/mmm", "property": "optical response and colour of a metal", "method": {"name": "r²SCAN", "program": "dft", "known_error": "In our tests on 21 metals, its reflectance near 633 nm missed the measured one by 4 percentage points in the median, but by 19 to 28 in copper, TiN and AuAl₂, and in an earlier test by 38 in VN."}, "notes": ["The spectrum is that of independent particles, without local fields or spin–orbit coupling. The free electrons' damping isn't calculated, but taken as 0.1 eV. The transitions between bands are smeared by 0.1 eV, and their lifetimes, which would smooth peaks and dips, are left out.", "A reflectance is a flat surface's at normal incidence, and the colour is that of its mirror reflection in daylight. They and ε are means over polarisations. The film is free-standing and has that mean ε, and the sunlight is AM1.5G. The sphere is far smaller than the wavelength, and a value for a range is a mean over photon energy. The dip is the lowest clear local minimum from 390 to 750 nm, and its place is only rough.", "r²SCAN misplaces the f levels of La, so the transitions from or to them are unreliable.", "The lowest plasmon is taken as the first energy at which ε₁ rises through zero with an ε₂ under 2, or under 5 if that zero is sharp. The strongest peak of energy loss can lie far higher. Over 8 eV ε₁ often grazes zero, so the plasmon can be many eV wide, and another zero could have counted. Its energy hasn't been tested against measurement."], "structure": {"cell": {"a": 4.078, "c": 11.72}, "sites": [["La", "2a", 0, 0, 0], ["Mg", "4d", 0, 0.5, 0.25], ["Ni", "4e", 0, 0, 0.4]], "relaxed_in": "r²SCAN", "starting_structure": "a calculated one from the Alexandria database"}, "values": {"unscreened_plasma_energy_of_free_electrons_eV": 4.49, "least_unscreened_plasma_energy_over_polarisations_eV": 4.42, "polarisation_of_plasmon_and_onset": "none, as they are those of the mean ε", "lowest_plasmon_eV": 11.63, "interband_onset_eV": null, "reflectance_percent": {"450 nm": 64, "550 nm": 59, "633 nm": 61, "650 nm": 61}, "permittivity_at_633_nm": {"ε1": -6.8, "ε2": 20}, "dip_in_reflectance": {"wavelength_nm": 530, "reflectance_percent": 58}, "interband_ε2": {"0.5 eV": 112, "0.75 eV": 48, "1 eV": 22, "1.25 eV": 23, "1.5 eV": 25, "2 eV": 20, "3 eV": 10, "5 eV": 3.8}, "plasmonic_quality_−ε1/ε2_at_633_nm": 0.34, "colour_CIELAB": {"L*": 82, "a*": 3, "b*": -4, "C*": 5}, "sunlight_absorbed_by_an_opaque_piece_percent": 34, "daylight_through_a_10_nm_film_percent": 23, "width_of_hyperbolic_range_eV": 0.0, "absorption_of_a_small_sphere_in_water_um2_per_um3": {"400 to 700 nm": 16, "700 to 1350 nm": 5.3}, "mean_interband_ε2_from_800_to_2500_nm": 39}, "ground_state": {"method": "r²SCAN", "program": "dft", "energy_above_hull_meV_per_atom": 46, "magnetic_order": "none"}, "notes_on_the_results": {"notes": ["The free electrons' plasma energy is 4.49 eV (4.4 across c and 4.6 along c). With the transitions between bands, the lowest plasmon lies at 11.63 eV, where the mean ε₁ rises through zero and ε₂, with the free electrons' part, is 0.71.", "The mean ε₂ of the transitions between bands is already over 1 at 0.3 eV, the lowest energy that is looked at, so no onset is given. A clear window, in which it stays under 1 just above the plasmon, is looked for only where the plasmon lies under 5 eV.", "At 633 nm, depending on the polarisation, it reflects 62% across c and 59% along c, a contrast of 3 points.", "The absorption of a small sphere of it in water has no strong, clear peak between 0.5 and 5 eV, but rises to 131 μm² per μm³ by 5 eV. The sphere's plasmon needs ε₁ near −3.5 and a small ε₂.", "The remaining notes are on the crystal's structure and ground state.", "Another structure of this formula, one from Alexandria in space group C2/m, lies 34 meV per atom below the crystal."]}, "run_times": {"this_property": ["r²SCAN single point with independent-particle optics (5 atoms, 800 k-points, 400-point k-mesh for the optics, 87 bands, k·p interpolation between the k-points): 1.8 min on 4 vCPUs (Intel Xeon)."]}}